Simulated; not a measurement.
{"formula": "AgAu4Zn15", "space_group": "P4/mmm", "property": "orbital make-up of the electronic states", "method": {"name": "r²SCAN, with Löwdin's projections of the states", "program": "our DFT code", "known_error": "In our tests on 61 crystals, our DFT code and VASP agreed within 0.05 eV on a centre and 1 point on a share nine times in ten, but another choice of orbitals often changes a share by 10 to 60% of itself, and typically moves a centre by 0.1 eV, or by 0.3 for an early metal's d and 0.7 for a metal's p."}, "notes": ["Our DFT code projects the states on free atoms' orbitals, made orthogonal by Löwdin's method, and our own script averages over energy, so counts and shares are approximate.", "A shell's centre is the mean energy of the middle 80% of its filled states, over all its element's atoms, and its marks are the means around their 10% and 90% points. Its count includes its share of the bonds, so a formally empty shell has one too.", "In our tests against measurement (in arXiv:1505.05245 and arXiv:2007.11150), r²SCAN put the d states of Zn and Cd 1.6 to 3.2 eV too high.", "Energies are from the Fermi level, and states are counted down to −12 eV, or −17 for Zn 3d. A shell may have gaps between its marks, so its centre is a mean and needn't be a level. Weight in a distant band can pull a mark far out, and the centre too.", "Densities of states are of both spins, and are converged to about 5%, except beside narrow peaks and in dips. Those at the Fermi level are averaged over about 0.1 eV, so beside a steep edge they take in its tail.", "These states are calculated without spin–orbit coupling, which would split Au 5d."], "caution": "Some of these results are doubtful; see the notes after them.", "structure": {"cell": {"a": 3.896, "c": 19.517}, "sites": [["Ag", "1a", 0, 0, 0], ["Au", "2g", 0, 0, 0.1986], ["Au", "2g", 0, 0, 0.4004], ["Zn", "1c", 0.5, 0.5, 0], ["Zn", "2e", 0, 0.5, 0.5], ["Zn", "2h", 0.5, 0.5, 0.2016], ["Zn", "2h", 0.5, 0.5, 0.3993], ["Zn", "4i", 0, 0.5, 0.1002], ["Zn", "4i", 0, 0.5, 0.2998]], "relaxed_in": "r²SCAN", "starting_structure": "a calculated one from the Alexandria database"}, "values": {"filled_shells": {"Ag 4d": {"electrons_per_atom": 9.8, "centre_eV": -5.83, "lower_mark_eV": -7.4, "upper_mark_eV": -4.9}, "Au 5d": {"electrons_per_atom": 9.8, "centre_eV": -5.61, "lower_mark_eV": -7.7, "upper_mark_eV": -4.3}, "Zn 3d": {"electrons_per_atom": 10.0, "centre_eV": -8.07, "lower_mark_eV": -8.7, "upper_mark_eV": -7.3}}, "states_at_the_fermi_level_per_eV_per_atom": 0.23, "mean_states_per_eV_per_atom_in_ranges_from_the_fermi_level": {"−1.5 to 0 eV": 0.24, "−0.3 to 0 eV": 0.24, "0 to 0.3 eV": 0.22, "0 to 1.5 eV": 0.28}, "shares_at_the_fermi_level_percent": {"Au 5d": 4, "Zn 3d": 2, "Ag 4d": 1, "the rest": 93}, "states_at_the_fermi_level_per_eV_per_atom_of_its_element": {"Ag 4d": 0.036, "Au 5d": 0.049, "Zn 3d": 0.006}}, "ground_state": {"method": "r²SCAN", "program": "our DFT code", "energy_above_hull_meV_per_atom": 51, "magnetic_order": "none"}, "notes_on_the_results": {"notes": ["Within 1.5 eV of the Fermi level the density of states, per eV and atom and averaged over about 0.1 eV, is highest (0.32) at +1.30 eV. Within 1.5 eV of the Fermi level it is lowest (0.20) at −1.20 eV.", "The rest of the states lies in shells that aren't named, such as most elements' outer s, or in no orbital, as between the atoms. At the Fermi level it is so large that the named shells are a poor description. Most metals' empty p shells aren't projected on, so their neighbours' counts and shares take in part of that weight."]}, "run_times": {"this_property": ["Our DFT code, r²SCAN single point with density of states (20 atoms, 243 k-points, 1,156-point k-mesh for the density of states): 23 s on 16 vCPUs (AMD EPYC)."]}}